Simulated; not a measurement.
{"formula": "ZrPd5Si", "space_group": "P4/mmm", "property": "plasma frequency and Fermi velocity", "method": {"name": "r²SCAN", "program": "The DFT code and BoltzTraP2 26.3.1", "known_error": "In our tests on 28 metals, its plasma frequencies missed the measured ones by 13% in the median and were mostly too high, most of all in the magnets Fe and FeSn, at 1.7 and 2.6 times the measured."}, "notes": ["BoltzTraP2 interpolated the bands from 192 irreducible k-points. The sums over the Fermi surface are at 300 K, without spin–orbit coupling. The plasma frequency is Drude's, unscreened. All electrons are taken to have one mean free path λ, which isn't calculated. Correlations that make electrons heavier are left out."], "structure": {"cell": {"a": 3.991, "c": 6.885}, "sites": [["Zr", "1a", 0, 0, 0], ["Pd", "1c", 0.5, 0.5, 0], ["Pd", "4i", 0, 0.5, 0.2916], ["Si", "1d", 0.5, 0.5, 0.5]], "relaxed_in": "r²SCAN", "starting_structure": "a calculated one from the Alexandria database"}, "values": {"plasma_frequency_eV": 2.93, "rms_fermi_velocity_1e5_m_per_s": 4.64, "resistivity_times_mean_free_path_1e-16_ohm_m2": 33.7, "lowest_plasma_frequency_eV": 2.76, "highest_plasma_frequency_eV": 3.01, "resistivity_times_mean_free_path_along_best_axis_1e-16_ohm_m2": 32.2, "resistivity_times_mean_free_path_along_worst_axis_1e-16_ohm_m2": 37.0}, "ground_state": {"method": "r²SCAN", "program": "dft", "energy_above_hull_meV_per_atom": 0, "magnetic_order": "none"}, "notes_on_the_results": {"notes": ["The plasma frequency is 3.01 eV in the ab plane and 2.76 along c, with a root mean square of 2.93. On their own k-mesh, these sums have 0.24 states per eV and atom at the Fermi level.", "The resistivity times λ is 32.2 × 10⁻¹⁶ Ω m² in the ab plane and 37.0 along c, with a harmonic mean of 33.7."]}, "run_times": {"this_property": ["r²SCAN single point with band energies, 2 runs (7 atoms, 384 k-points): 15 s (bands at 75 k-points) and 17 s (bands at 192 k-points) on 4 vCPUs (AMD EPYC).", "r²SCAN single point with band energies (7 atoms, 384 k-points, bands at 320 k-points): 11 s on 16 vCPUs (AMD EPYC).", "BoltzTraP2, band interpolation and Boltzmann transport, 2 runs (7 atoms, 3 bands): 10 s (75 irreducible k-points) and 12 s (192 irreducible k-points) on 4 vCPUs (Intel Xeon).", "Together these used 6.5 vCPU-minutes."]}}